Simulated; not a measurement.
{"formula": "TlCaVBr6", "space_group": "C2/c", "property": "relaxed structure and formation energy", "method": {"name": "r²SCAN+U+rVV10 (U = 1 eV on V)", "program": "our DFT code", "known_error": "On oxides and halides with a U in our tests, it missed measured formation enthalpies by 0.03 eV per atom and volumes by 2% on average. Its competing phases and elements may have used any of our builds. Put on one zero, their energies agreed within 0.13 meV per atom in nine of ten, but about one magnetic run in fifty ended in another state."}, "notes": ["A learned potential took the relaxation's first steps, and DFT finished it. No distortion of lower symmetry was looked for, except any that an order of spins or orbitals brings, so the crystal may be unstable against one.", "The values with spin–orbit coupling rest on a further run, with no atom moved and the spins started along c. All the others leave it out. In our tests on six compounds, our DFT code and VASP differed by 0.01 eV per atom on average in the coupling's effect on the formation energy.", "The hull is built from a list of measured and predicted phases of these elements, in the same method. Most of those were relaxed by a learned potential and then loosely by DFT, which in a few left the potential's cell as it was.", "The energies of the metals with a U, and of O₂, F₂ and Cl₂, each have a shift that is fitted to measured formation enthalpies.", "A label such as Br1 counts that element's sites, in the structure's order.", "The crystal's structure is within 0.1 Å of space group P-31c.", "The formation energy is relative to hcp Tl, fcc Ca, V's fitted energy and solid Br₂.", "Our list of phases has no other structure of this formula, so none was compared.", "In our tests on five chlorides and bromides, the gap in r²SCAN with a U was up to 1.5 eV too narrow.", "r²SCAN+U+rVV10 can choose the wrong magnetic order, or give one to a crystal that really has none.", "With a U, an order of the d orbitals can distort a crystal far more than it really does."], "caution": "Some of these results are doubtful; see the notes after them.", "values": {"formation_energy_eV_per_atom": -1.409, "energy_above_hull_meV_per_atom": 48, "band_gap_eV": 1.06, "gap_is_direct": false, "least_direct_gap_eV": 1.16, "density_g_per_cm3": 4.35, "volume_Å3_per_atom": 32.89, "magnetic_order": "ferromagnetic", "kind_of_order_is_decided_in_this_method": false, "net_moment_μB_per_formula_unit": 2.0, "formation_energy_with_spin_orbit_eV_per_atom": -1.387, "band_gap_with_spin_orbit_eV": 1.03, "dimensions_of_bonding": 3, "is_polar": false, "nearest_neighbours_Å": {"V–Br": 2.56, "Ca–Br": 2.87, "Tl–Br": 3.23}, "neighbours": {"Tl": "6 Br (2 at 3.23 and 4 at 3.24 Å) [TlBr₆ octahedron]", "Ca": "6 Br at 2.87 Å [CaBr₆ octahedron, angles 76 to 97°]", "V": "6 Br (2 at 2.56 and 4 at 2.57 Å) [VBr₆ octahedron, angles 87 to 96°]", "Br1": "1 V at 2.57 Å, 1 Ca at 2.87 Å and 1 Tl at 3.23 Å", "Br2": "1 V at 2.56 Å, 1 Ca at 2.87 Å and 1 Tl at 3.24 Å", "Br3": "1 V at 2.57 Å, 1 Ca at 2.87 Å and 1 Tl at 3.24 Å"}, "lowest_mixture_of_other_formulas": [{"formula": "TlCaBr3", "space_group": "Cmcm", "share_of_atoms": 0.556, "formation_energy_eV_per_atom": -1.785, "structure_is_from": "the Materials Project"}, {"formula": "VBr3", "space_group": "P-1", "share_of_atoms": 0.444, "formation_energy_eV_per_atom": -1.048, "structure_is_by_analogy": true}], "energy_above_that_mixture_meV_per_atom": 48}, "structure": {"cell": {"a": 7.089, "b": 12.369, "c": 13.505, "beta": 90.35}, "sites": [["Tl", "4a", 0, 0, 0], ["Ca", "4e", 0, 0.3352, 0.25], ["V", "4e", 0, 0.6682, 0.25], ["Br", "8f", 0.1244, 0.4824, 0.8639], ["Br", "8f", 0.1611, 0.1935, 0.8628], ["Br", "8f", 0.2086, 0.1775, 0.3618]], "relaxed_in": "r²SCAN+U+rVV10 (U = 1 eV on V)", "before_relaxation": {"source": "a calculated one from the Alexandria database", "space_group": "P-31c", "cell": {"a": 7.178, "c": 14.225}, "sites": [["Tl", "2b", 0, 0, 0], ["Ca", "2c", "1/3", "2/3", 0.25], ["V", "2d", "2/3", "1/3", 0.25], ["Br", "12i", 0.0355, 0.3867, 0.6435]]}}, "notes_on_the_results": {"notes": ["Another state ties with parallel spins, which are shown by convention.", "The crystal's relaxation began in space group P-31c with 18 atoms in the primitive cell, and didn't keep that symmetry.", "Through its 6 Br, Tl shares corners with 6 Ca and 6 V. Through its 6 Br, Ca shares edges with 3 V, and corners with 6 Tl. Through its 6 Br, V shares edges with 3 Ca, and corners with 6 Tl.", "The magnetic order is undecided, since the lowest states are too close to rank with confidence. The spins lie 7.1 Å or more apart and hardly couple, so they would be paramagnetic at all but the lowest temperatures.", "The gap depends on the order: in r²SCAN+U+rVV10 and on the same k-points, another state, with opposed spins and no net moment, has a gap that is 0.07 eV wider.", "Occupations of the d shells' natural orbitals, out of 1 for each spin, with U = 1 eV on V: V, majority 0.99 × 2, 0.31 × 2, 0.14 and minority 0.24, 0.23, 0.08, 0.06 × 2.", "The electrons with a U may settle in several states, and this is the lowest that a search found in this cell. The orbitals with a U have less symmetry than the starting structure, and the atoms were free to follow.", "The band gap is indirect, from Γ to the zone-boundary point k = (0, 1, 0). Both edges of the gap belong to the majority spin. The least direct gap within one spin lies at Γ. Here k is in the reciprocal axes of the conventional cell."]}, "run_times": {"relaxation_and_ground_state": ["The learned potential PET-OMat, first guess at the structure, which DFT may not use (18 atoms): 10 s on 4 vCPUs (Intel Xeon).", "Our DFT code, r²SCAN+U+rVV10 single point (18 atoms, 32 k-points, spin-polarised): 39 s on 16 vCPUs (Intel Xeon).", "Our DFT code, r²SCAN+U+rVV10 search for the lowest filling of the orbitals, 3 runs (18 atoms, 4 k-points, spin-polarised, light settings): 70 s to 8.8 min each on 4 vCPUs (Intel Xeon), summing to 19 min.", "Our DFT code, r²SCAN+U+rVV10 single point, 17 runs (spin-polarised): from 12 s (36 atoms, 8 k-points, light settings) to 47 s (18 atoms, 32 k-points) on 16 vCPUs, summing to 6.6 min.", "Our DFT code, r²SCAN+U+rVV10 single point, 5 runs (18 atoms, 12 k-points, light settings): from 24 s to 38 s (spin-polarised) on 4 vCPUs (Intel Xeon), summing to 2.6 min.", "Our DFT code, r²SCAN+U+rVV10 relaxation, 6 runs (spin-polarised): from 28 s (18 atoms, 75 k-points, 2 steps) to 95 s (18 atoms, 32 k-points, 8 steps) on 16 vCPUs (Intel Xeon), summing to 5.5 min.", "Our DFT code, r²SCAN+U+rVV10 single point with band energies, 3 runs (18 atoms, spin-polarised): from 29 s (80 k-points, bands at 10 k-points) to 57 s (80 k-points, bands at 55 k-points) on 16 vCPUs (Intel Xeon), summing to 1.9 min.", "Our DFT code, r²SCAN+U+rVV10+SOC single point with band energies (18 atoms, 12 k-points, bands at 12 k-points): 66 s on 16 vCPUs (Intel Xeon).", "Together these used 5.6 vCPU-hours."]}}